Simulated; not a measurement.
{"formula": "SrRuRhP2", "space_group": "I-4m2", "property": "optical response and colour of a metal", "method": {"name": "r²SCAN", "program": "dft", "known_error": "In our tests on 21 metals, its reflectance near 633 nm missed the measured one by 4 percentage points in the median, but by 19 to 28 in copper, TiN and AuAl₂, and in an earlier test by 38 in VN."}, "notes": ["The spectrum is that of independent particles, without local fields or spin–orbit coupling. The free electrons' damping isn't calculated, but taken as 0.1 eV. The transitions between bands are smeared by 0.1 eV, and their lifetimes, which would smooth peaks and dips, are left out.", "A reflectance is a flat surface's at normal incidence, and the colour is that of its mirror reflection in daylight. They and ε are means over polarisations. The film is free-standing and has that mean ε, and the sunlight is AM1.5G. The sphere is far smaller than the wavelength, and a value for a range is a mean over photon energy.", "The lowest plasmon is taken as the first energy at which ε₁ rises through zero with an ε₂ under 2, or under 5 if that zero is sharp. The strongest peak of energy loss can lie far higher. Over 8 eV ε₁ often grazes zero, so the plasmon can be many eV wide, and another zero could have counted. Its energy hasn't been tested against measurement."], "structure": {"cell": {"a": 3.965, "c": 11.81}, "sites": [["Sr", "2a", 0, 0, 0], ["Ru", "2c", 0, 0.5, 0.25], ["Rh", "2d", 0, 0.5, 0.75], ["P", "4e", 0, 0, 0.3528]], "relaxed_in": "r²SCAN", "starting_structure": "a calculated one from the Open Quantum Materials Database"}, "values": {"unscreened_plasma_energy_of_free_electrons_eV": 3.64, "least_unscreened_plasma_energy_over_polarisations_eV": 2.4, "polarisation_of_plasmon_and_onset": "across c", "lowest_plasmon_eV": 17.71, "interband_onset_eV": null, "reflectance_percent": {"450 nm": 40, "550 nm": 43, "633 nm": 46, "650 nm": 47}, "permittivity_at_633_nm": {"ε1": 3.1, "ε2": 14}, "interband_ε2": {"0.5 eV": 16, "0.75 eV": 7.6, "1 eV": 13, "1.25 eV": 15, "1.5 eV": 14, "2 eV": 13, "3 eV": 11, "5 eV": 7.5}, "colour_CIELAB": {"L*": 71, "a*": 1, "b*": 4, "C*": 4}, "sunlight_absorbed_by_an_opaque_piece_percent": 55, "daylight_through_a_10_nm_film_percent": 33, "width_of_hyperbolic_range_eV": 0.0, "absorption_of_a_small_sphere_in_water_um2_per_um3": {"400 to 700 nm": 17, "700 to 1350 nm": 6.3}, "mean_interband_ε2_from_800_to_2500_nm": 12}, "ground_state": {"method": "r²SCAN", "program": "dft", "energy_above_hull_meV_per_atom": 0, "magnetic_order": "none"}, "notes_on_the_results": {"notes": ["The free electrons' plasma energy is 3.64 eV (4.1 across c and 2.4 along c). The plasmon is given for light polarised across c, where the crystal conducts best. That polarisation's ε₁ first rises through zero at 0.85 eV, but with an ε₂ of 7.0 that is too damped to count as a plasmon. The lowest zero that is sharp, or has little loss, is the plasmon at 17.71 eV.", "Up to 8 eV, the mean ε₂ of the transitions between bands has local peaks of 18 at 1.8 eV and 7.7 at 4.9 eV. For light polarised across c, the ε₂ of the transitions between bands is already over 1 at 0.3 eV, the lowest energy that is looked at, so no onset is given. A clear window, in which it stays under 1 just above the plasmon, is looked for only where the plasmon lies under 5 eV.", "At 633 nm, by axis, ε is 5.8 + 15i across c and −2.4 + 11i along c. Depending on the polarisation, it reflects 44% across c and 49% along c, a contrast of 5 points.", "Between 0.5 and 5 eV, a small sphere of it in water absorbs with its most prominent peak at 3.57 eV, where its cross-section for each volume is 33 μm² per μm³ and ε is −0.91 + 9.2i for the polarisation that absorbs most. By 5 eV that cross-section has risen further, to 49. The sphere's plasmon needs ε₁ near −3.5 and a small ε₂.", "From 4.79 eV to 5.99 eV, ε₁ is negative for one polarisation and positive for another, and that is the widest of several such stretches. But to count as hyperbolic it has to be larger in size than ε₂ in both, and no such range is 0.05 eV wide. Within that stretch it comes nearest at 5.20 eV, where ε is −1.7 + 6.6i across c and 7.1 + 7.4i along c."]}, "run_times": {"this_property": ["r²SCAN single point with independent-particle optics (5 atoms, 800 k-points, 43 empty bands, k·p interpolation between the k-points): 4.7 min on 4 vCPUs (AMD EPYC)."]}}